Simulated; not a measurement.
{"title": "La dissolved in Ag", "series": ["Guests in Ag, on the host's site", "La in elemental metals, on the host's site"], "method": "Plane-wave PAW DFT in our DFT code, in a neutral periodic cell of the ideal crystal, of fixed size, at 0 K, with no zero-point energy or spin–orbit coupling. The learned potential PET-MAD-S 1.6 proposed starting structures, and gives none of the values. r²SCAN relaxed them with quicker settings: a 2×2×2 k-mesh, a smearing of 0.2 eV, coarser grids, larger cores for a host's late metals, and plane waves that fade out around 390 eV. r²SCAN's energies are single points at those structures, on a 6×6×6 mesh (interpolated from a coarser one) with that cutoff at 450 eV and a search for lower electronic and magnetic states, and are extrapolated from a smearing of 0.1 eV to none. PBEsol, RPBE and optB86b-vdW gave single points on the coarse mesh, with spin only where r²SCAN has moments and with those structures stretched to each one's own lattice, and take r²SCAN's correction for the mesh.", "definitions": "A solution energy is that of putting one guest atom in the crystal, and is positive where that costs energy. The guest comes from double hexagonal close-packed La. A removed host atom joins the host. A relaxation volume is by how much the defect would swell a free crystal, from the cell's pressure. The strain energy is roughly what that swelling would take off the solution energy, and hasn't been taken off. A route's highest saddle includes the making of any vacancy, and so is its activation energy in equilibrium, along its easiest direction. Routes and sites that aren't listed aren't compared, and may be lower.", "known_errors": "These solution energies haven't been checked against measurements. In metals, solutes' activation energies by vacancies were on average 6% off the measured ones, and their differences 74%. That misses our mark for the differences. In tests, a final mesh 1.6 times as dense moved 9 solution energies by 0.03 eV on average (0.9% of their size, and 0.06 eV at most). Cells of twice the size moved 15 solution energies by 0.05 eV on average (1.4% of their size, and 0.19 eV at most). VASP in our DFT code's place moved 9 solution energies by 0.01 eV on average (0.3% of their size, and 0.03 eV at most).", "host": {"name": "Ag", "structure": "face-centred cubic", "space_group": "Fm-3m (225)", "r²SCAN lattice constants, Å": [4.105, 4.105, 4.105], "r²SCAN bulk modulus, GPa": 104, "supercell": "108 sites, at least 12.31 Å from their images"}, "sites": {"on the Ag site": {"solution energy, eV": {"r²SCAN": 0.11, "PBEsol": -0.24, "RPBE": -0.08, "optB86b-vdW": -0.17}, "agreement": "r²SCAN, PBEsol, RPBE and optB86b-vdW put it from -0.24 to 0.11 eV, a spread of 318% of r²SCAN's value, and differ on its sign.", "in r²SCAN": {"guest's nearest atoms' distances, Å": {"Ag": [3.04, 3.04, 3.04, 3.04, 3.04, 3.04, 3.04, 3.04, 3.04, 3.04, 3.04, 3.04]}, "guest's Bader charge, e": 1.46, "guest's Bader volume, Å³": 19.7, "guest's moment, μB": 0.0, "relaxation volume, Å³": 19.0, "those distances in the perfect crystal, Å": {"Ag": [2.9, 2.9, 2.9, 2.9, 2.9, 2.9, 2.9, 2.9, 2.9, 2.9, 2.9, 2.9]}, "guest's distance from the site, Å": 0.0, "largest move of a host atom, Å": 0.14, "strain energy of the fixed cell, eV": 0.06, "atoms around the guest (x y z from it, Å)": "Ag -2.15 -2.15 0.00; Ag 0.00 -2.15 2.15; Ag -2.15 0.00 2.15; Ag 2.15 -2.15 0.00; Ag 2.15 0.00 2.15; Ag -2.15 2.15 0.00; Ag -2.15 0.00 -2.15; Ag 0.00 -2.15 -2.15; Ag 2.15 0.00 -2.15; Ag 0.00 2.15 -2.15; Ag 0.00 2.15 2.15; Ag 2.15 2.15 0.00"}}}, "compared": {"each route's highest saddle over the guest on its lowest site, eV": {"by vacancies": {"r²SCAN": 1.0, "PBEsol": 1.29, "RPBE": 0.81, "optB86b-vdW": 1.18}}}, "run_times": ["r²SCAN relaxation of the perfect supercell, in our DFT code (108 atoms): 87 s on 16 vCPUs (AMD EPYC).", "r²SCAN single points at the full cutoff, on the fine mesh with a search for lower electronic states, and on the coarse mesh, in our DFT code, 2 runs (108 atoms): 44 to 46 s each on one H100.", "single points in PBEsol, RPBE, optB86b-vdW, in our DFT code, 2 runs (108 atoms): 12 to 13 s each on one H100.", "relaxations of a reference crystal or molecule in each functional, in our DFT code, 4 runs (1 to 4 atoms): 12 to 47 s each on 8 vCPUs (AMD EPYC, Intel Xeon).", "a search for single sites' forms with the learned potential PET-MAD-S 1.6, which only proposes structures (108 atoms): 85 s on 4 vCPUs (AMD EPYC).", "r²SCAN relaxations of one site, in our DFT code (108 atoms): 177 s on 8 vCPUs (AMD EPYC 9755)."]}